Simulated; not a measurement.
{"material": "amorphous SiO₂/largely crystalline HfO₂ with an oxide layer of 50% C and 50% Ta", "family": "dipole layers between amorphous silica and largely crystalline hafnia", "design": {"dopant": "Ta", "codopant": "C", "share": 50}, "added_cations_1e14_per_cm2": {"C": 3.63, "Ta": 3.63}, "method": "Learned potentials made this structure. NEP89 quenched the two films, and PET-MAD relaxed them, and then, with every mass set to 25 u, melted the middle of the stack at 5000 K, held it at 3200 K for 4.5 ps, cooled it to 1400 K in 9 ps and then to 100 K, and relaxed it. r²SCAN at 500 eV (PAW, Γ point, dipole correction) then relaxed it for up to 12 steps, towards 0.12 eV/Å. Atoms tagged 0 stayed where the potentials put them, and those tagged 2 moved as one body. The undoped stacks' and crystalline oxides' values were calculated beforehand in the DFT code, with the same PAW files. A threshold shift is the vacuum step of a blank, which is the same stack with a layer of HfO₂, less this stack's. In trials with C alone, no chain of bonds joined the silica to the hafnia in 12 of 16 cells. The shift of such a cell is that of two separate faces with the oxide between them, and not of a bonded gate stack. About half of the carbon was free CO₂.", "check_against_measurements": "This method missed its check: for six elements, differences between mean shifts were 0.32 V off, where 0.25 was allowed and predicting no change gives 0.44. That supports a large change's direction, and not its size. The other quantities are unchecked.", "limits": "There is no silicon channel, gate metal or fixed charge, and the layer was put at the interface by hand. The potentials have no explicit long-range electrostatics. PET-MAD's energies favour large dipoles more than r²SCAN's do, so it probably exaggerates differences between layers. The slab's free faces can set its gap. The melt's height is fixed by an assumed volume for each oxide, which the added thickness mostly repeats.", "note": "This is one small glass. Its step scatters from glass to glass by 0.6 to 1.2 V, depending on the layer, so only the mean of many is a prediction. A state's shares are as the DFT code divides it among the atoms, and another division would give other shares.", "zero_of_the_shifts": "The blank only adds HfO₂ to HfO₂, which should shift nothing, yet its vacuum step lies 0.26 ± 0.05 V from that of the stack with no layer, for an unknown cause. So the zero of these shifts is unsure by about that much, and those from the blank were mostly more negative than the measured ones.", "threshold_shift_of_all_cells_V": {"mean": -0.28, "standard_error": 0.088, "cells": 122, "mean_from_the_stack_with_no_layer": -0.017}, "r2SCAN": {"vacuum_step_hafnia_less_silica_eV": -2.371, "slab_gap_eV": 2.993, "highest_filled_state_shares": {"O": 0.95, "Si": 0.05, "Hf": 0.0, "C": 0.0, "Ta": 0.0}, "lowest_empty_state_shares": {"O": 0.35, "Si": 0.01, "Hf": 0.11, "C": 0.01, "Ta": 0.53}, "threshold_shift_V": 0.696, "largest_force_left_eV_per_angstrom": 0.111, "dopants": {"C": {"effective_coordination_number": 2.24, "oxygen_bond_angstrom": 1.19, "share_of_its_oxygens_on_Si": 0.0, "share_of_its_oxygens_on_Hf": 0.33}, "Ta": {"effective_coordination_number": 4.84, "oxygen_bond_angstrom": 1.928, "share_of_its_oxygens_on_Si": 0.31, "share_of_its_oxygens_on_Hf": 0.5}}, "Si_O_Si_bridges": 45, "oxygens_on_one_Si": 7, "O_O_bonds": 0}, "structure_from_the_learned_potentials": {"cell_angstrom": [10.5, 10.5, 30.0], "elements": "O O O Si O O O Si Si Si O O O O Si O O O O O O O O O O Si Si O O O Si Si O Si O O Si O O O Si Si Si O Si O O Si O O O O O O O O Si O Si O O Si Si O Si O Si Si O Si O O O Hf O O Hf O O Hf O O O Hf O O Hf Hf Hf O O Hf Hf O O O Hf Hf O O O O O O O Hf O Hf Hf Hf O O O O O O O Hf O O Hf O O Hf O Hf O O O Hf Hf O Hf O O O O O O O O Hf Hf O O C O O O O O O C O Ta C C O O O O O Ta Ta O O O O Ta O", "tags": "10011101101011011000001010011010111000100000101001110010001011000011011122122111111212222111221121222212211112121222111122112111111121211222212111111111111111111111111111", "positions_angstrom": [[7.606, 2.179, 13.072], [8.244, 7.063, 5.112], [1.873, 1.411, 6.931], [2.752, 5.223, 11.266], [3.569, 5.818, 12.495], [2.394, 6.274, 10.09], [1.326, 9.439, 7.201], [6.486, 4.923, 10.553], [9.886, 2.745, 9.545], [7.905, 9.722, 8.408], [7.546, 4.37, 11.653], [9.821, 8.393, 6.39], [7.208, 10.476, 11.861], [1.353, 4.751, 11.946], [4.308, 3.884, 6.321], [2.224, 10.311, 12.15], [5.501, 5.978, 11.176], [9.495, 9.501, 8.737], [7.973, 9.884, 5.197], [5.726, 4.216, 5.597], [7.394, 2.097, 5.465], [3.8, 10.243, 7.426], [9.77, 3.373, 12.613], [7.485, 3.846, 7.514], [7.304, 5.674, 9.348], [7.238, 3.66, 5.901], [0.405, 1.994, 6.681], [0.699, 2.613, 10.502], [5.23, 6.96, 13.965], [1.698, 5.361, 7.667], [6.168, 9.528, 11.066], [2.68, 9.256, 8.048], [3.297, 3.915, 10.444], [3.262, 9.524, 11.11], [8.665, 2.19, 10.507], [7.784, 0.582, 7.527], [1.443, 4.853, 6.137], [3.001, 4.612, 5.626], [1.617, 2.339, 13.017], [8.394, 4.509, 5.122], [8.338, 4.94, 8.372], [3.43, 1.327, 7.321], [1.965, 6.646, 8.607], [0.536, 7.417, 8.664], [7.073, 0.665, 13.271], [4.382, 4.26, 7.925], [9.504, 4.294, 9.3], [0.031, 8.687, 7.793], [7.431, 8.528, 7.369], [2.495, 9.55, 9.66], [5.767, 3.559, 9.977], [5.52, 0.756, 13.752], [0.649, 3.451, 6.044], [0.347, 5.81, 5.334], [6.893, 9.537, 9.616], [4.195, 2.248, 6.234], [9.213, 5.822, 5.649], [9.158, 5.789, 7.276], [5.235, 6.326, 15.431], [9.852, 1.128, 5.801], [4.705, 10.252, 10.902], [0.751, 3.288, 11.988], [8.248, 0.815, 5.973], [3.086, 7.684, 7.988], [8.273, 8.459, 5.954], [10.147, 2.132, 8.076], [4.79, 7.029, 12.294], [4.301, 3.379, 9.299], [3.798, 1.894, 8.793], [8.355, 3.012, 11.907], [3.553, 8.116, 11.821], [6.016, 8.191, 11.915], [9.175, 1.098, 22.612], [5.251, 9.935, 23.313], [7.426, 5.414, 19.717], [3.977, 2.792, 24.51], [5.45, 6.255, 23.0], [6.891, 1.846, 15.772], [7.394, 7.572, 18.539], [0.818, 4.608, 20.524], [3.789, 5.63, 15.893], [8.631, 1.689, 19.684], [0.379, 10.332, 20.717], [2.87, 7.818, 24.257], [7.074, 3.185, 18.238], [1.083, 4.468, 22.817], [5.344, 2.722, 22.97], [7.804, 1.055, 24.148], [0.413, 6.464, 22.8], [2.385, 4.499, 19.374], [3.006, 9.678, 20.77], [5.582, 1.869, 19.01], [2.63, 4.471, 24.119], [3.431, 9.773, 24.705], [8.814, 3.633, 22.215], [9.523, 7.99, 22.164], [0.012, 2.666, 23.077], [7.414, 3.636, 16.402], [6.05, 8.204, 23.802], [6.899, 6.043, 24.497], [3.837, 4.375, 22.474], [6.365, 4.441, 22.593], [4.731, 4.582, 18.304], [8.764, 9.576, 24.11], [1.176, 8.413, 23.347], [5.815, 6.32, 18.762], [5.993, 3.067, 20.631], [8.528, 7.191, 20.334], [8.11, 3.549, 20.254], [8.025, 7.677, 23.671], [1.859, 3.49, 16.736], [9.173, 2.725, 24.63], [5.254, 10.132, 16.355], [1.5, 2.801, 24.682], [1.601, 6.227, 24.561], [1.154, 0.809, 23.142], [4.568, 2.154, 17.268], [6.267, 9.15, 17.822], [9.242, 2.822, 16.174], [4.794, 8.039, 19.065], [10.262, 9.905, 22.548], [3.904, 7.845, 22.598], [10.35, 6.908, 19.083], [4.036, 4.208, 20.346], [6.188, 0.112, 24.888], [3.264, 7.786, 20.464], [5.944, 0.016, 19.192], [10.168, 0.788, 17.181], [2.962, 10.129, 17.858], [9.57, 0.008, 19.133], [0.312, 2.673, 17.705], [1.937, 7.644, 18.897], [7.937, 4.369, 23.995], [7.988, 10.213, 17.212], [6.468, 0.994, 22.583], [9.758, 5.701, 21.196], [7.164, 7.074, 21.92], [6.698, 2.808, 24.478], [9.329, 6.101, 24.008], [3.854, 0.996, 22.634], [4.056, 6.083, 24.519], [2.153, 0.983, 20.585], [2.73, 1.192, 24.281], [1.094, 2.673, 21.246], [7.971, 10.385, 14.383], [8.94, 6.643, 16.163], [2.947, 0.644, 14.969], [4.197, 3.066, 15.068], [1.226, 1.464, 18.911], [9.71, 7.764, 12.52], [0.829, 8.77, 13.839], [5.636, 7.271, 16.712], [0.668, 7.838, 18.753], [9.985, 3.902, 19.103], [3.666, 3.908, 16.637], [2.651, 9.341, 17.069], [0.018, 8.265, 13.163], [4.784, 6.085, 20.639], [8.929, 5.542, 16.551], [6.29, 5.052, 15.632], [8.961, 7.714, 15.76], [10.426, 0.705, 14.599], [4.784, 1.164, 15.43], [8.749, 0.843, 15.851], [1.872, 6.4, 21.291], [3.776, 2.141, 19.986], [0.262, 8.932, 18.262], [2.375, 8.586, 16.238], [1.572, 0.634, 13.723], [8.53, 9.196, 20.089]]}, "structure_after_r2SCAN": {"cell_angstrom": [10.5, 10.5, 30.0], "elements": "O O O Si O O O Si Si Si O O O O Si O O O O O O O O O O Si Si O O O Si Si O Si O O Si O O O Si Si Si O Si O O Si O O O O O O O O Si O Si O O Si Si O Si O Si Si O Si O O O Hf O O Hf O O Hf O O O Hf O O Hf Hf Hf O O Hf Hf O O O Hf Hf O O O O O O O Hf O Hf Hf Hf O O O O O O O Hf O O Hf O O Hf O Hf O O O Hf Hf O Hf O O O O O O O O Hf Hf O O C O O O O O O C O Ta C C O O O O O Ta Ta O O O O Ta O", "tags": "10011101101011011000001010011010111000100000101001110010001011000011011122122111111212222111221121222212211112121222111122112111111121211222212111111111111111111111111111", "positions_angstrom": [[7.668, 2.177, 13.061], [8.244, 7.063, 5.112], [1.873, 1.411, 6.931], [2.768, 5.226, 11.255], [3.574, 5.849, 12.477], [2.399, 6.27, 10.083], [1.326, 9.439, 7.201], [6.463, 4.932, 10.524], [9.88, 2.751, 9.53], [7.905, 9.722, 8.408], [7.484, 4.38, 11.663], [9.821, 8.393, 6.39], [7.213, 10.492, 11.809], [1.373, 4.766, 11.948], [4.308, 3.884, 6.321], [2.241, 10.352, 12.091], [5.452, 5.995, 11.089], [9.495, 9.501, 8.737], [7.973, 9.884, 5.197], [5.726, 4.216, 5.597], [7.394, 2.097, 5.465], [3.8, 10.243, 7.426], [9.75, 3.466, 12.549], [7.485, 3.846, 7.514], [7.31, 5.681, 9.348], [7.238, 3.66, 5.901], [0.405, 1.994, 6.681], [0.689, 2.623, 10.492], [5.248, 7.054, 13.855], [1.698, 5.361, 7.667], [6.156, 9.56, 11.018], [2.68, 9.256, 8.048], [3.305, 3.907, 10.449], [3.269, 9.555, 11.066], [8.653, 2.205, 10.493], [7.784, 0.582, 7.527], [1.443, 4.853, 6.137], [3.001, 4.612, 5.626], [1.557, 2.352, 12.999], [8.394, 4.509, 5.122], [8.338, 4.94, 8.372], [3.43, 1.327, 7.321], [1.965, 6.646, 8.607], [0.536, 7.417, 8.664], [7.069, 0.681, 13.214], [4.382, 4.26, 7.925], [9.503, 4.302, 9.305], [0.031, 8.687, 7.793], [7.431, 8.528, 7.369], [2.478, 9.571, 9.645], [5.771, 3.552, 9.96], [5.506, 0.841, 13.64], [0.649, 3.451, 6.044], [0.347, 5.81, 5.334], [6.864, 9.558, 9.578], [4.195, 2.248, 6.234], [9.213, 5.822, 5.649], [9.158, 5.789, 7.276], [5.298, 6.382, 15.291], [9.852, 1.128, 5.801], [4.7, 10.299, 10.879], [0.736, 3.323, 11.959], [8.248, 0.815, 5.973], [3.086, 7.684, 7.988], [8.273, 8.459, 5.954], [10.147, 2.132, 8.076], [4.781, 7.063, 12.216], [4.301, 3.374, 9.291], [3.798, 1.894, 8.793], [8.341, 3.045, 11.873], [3.544, 8.146, 11.769], [6.013, 8.201, 11.815], [9.257, 1.279, 22.41], [5.334, 10.116, 23.11], [7.515, 5.556, 19.545], [4.06, 2.973, 24.308], [5.533, 6.437, 22.798], [6.89, 1.887, 15.685], [7.448, 7.734, 18.411], [0.871, 4.804, 20.28], [3.852, 5.722, 15.785], [8.659, 1.818, 19.495], [0.424, 10.537, 20.5], [2.953, 7.999, 24.054], [7.148, 3.344, 18.044], [1.165, 4.649, 22.615], [5.427, 2.903, 22.768], [7.887, 1.237, 23.946], [0.495, 6.646, 22.598], [2.464, 4.669, 19.152], [3.062, 9.843, 20.531], [5.66, 2.035, 18.832], [2.713, 4.652, 23.917], [3.514, 9.954, 24.503], [8.886, 3.794, 22.017], [9.606, 8.16, 21.972], [0.094, 2.848, 22.874], [7.46, 3.7, 16.184], [6.132, 8.385, 23.599], [6.982, 6.224, 24.295], [3.919, 4.556, 22.272], [6.447, 4.622, 22.391], [4.828, 4.669, 18.151], [8.847, 9.758, 23.908], [1.258, 8.594, 23.145], [5.907, 6.426, 18.582], [6.086, 3.217, 20.458], [8.592, 7.333, 20.165], [8.179, 3.689, 20.064], [8.108, 7.858, 23.469], [1.85, 3.65, 16.512], [9.256, 2.906, 24.427], [5.259, 10.203, 16.204], [1.582, 2.982, 24.48], [1.683, 6.408, 24.359], [1.237, 0.99, 22.939], [4.545, 2.238, 17.149], [6.268, 9.272, 17.679], [9.274, 2.875, 15.962], [4.848, 8.166, 18.849], [10.344, 10.087, 22.346], [3.986, 8.026, 22.396], [10.458, 6.946, 18.911], [4.093, 4.368, 20.158], [6.27, 0.294, 24.685], [3.334, 7.957, 20.25], [5.977, 0.178, 19.01], [10.206, 0.905, 17.071], [2.895, 10.171, 17.559], [9.539, 0.107, 18.965], [0.351, 2.795, 17.508], [2.004, 7.779, 18.686], [8.019, 4.55, 23.793], [8.044, 10.289, 17.127], [6.55, 1.175, 22.381], [9.827, 5.859, 21.026], [7.241, 7.235, 21.727], [6.78, 2.989, 24.276], [9.412, 6.282, 23.805], [3.936, 1.177, 22.432], [4.138, 6.265, 24.317], [2.211, 1.171, 20.365], [2.812, 1.373, 24.078], [1.144, 2.86, 21.024], [7.91, 10.376, 14.344], [9.016, 6.694, 16.136], [2.94, 0.711, 14.89], [4.22, 3.153, 14.952], [1.432, 1.699, 18.664], [9.958, 7.343, 12.388], [0.854, 8.693, 13.661], [5.763, 7.304, 16.563], [0.726, 7.923, 18.576], [10.04, 4.028, 18.915], [3.67, 4.009, 16.516], [2.631, 9.346, 16.787], [0.156, 8.016, 13.006], [4.874, 6.242, 20.445], [8.887, 5.604, 16.549], [6.334, 5.098, 15.404], [9.179, 7.744, 15.703], [10.4, 0.625, 14.5], [4.776, 1.253, 15.313], [8.775, 0.891, 15.727], [1.944, 6.586, 21.084], [3.872, 2.314, 19.845], [0.246, 9.004, 18.126], [2.39, 8.547, 15.98], [1.565, 0.633, 13.65], [8.535, 9.351, 20.008]]}, "run_times": ["melt and quench of 2 cells with the learned potential PET-MAD, 64 runs (170 atoms): 2,721 to 7,234 s each on 4 vCPUs (AMD EPYC, Intel Xeon).", "r²SCAN relaxation, 125 runs (170 atoms): 143 to 1,451 s each on 16 vCPUs (AMD EPYC, Intel Xeon).", "HSE06 single point, 4 runs (170 atoms): 526 to 774 s each on 16 vCPUs (AMD EPYC, Intel Xeon)."]}